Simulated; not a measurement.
{"formula": "Gd2Ti2O7", "space_group": "Fd-3m", "property": "effective masses", "method": {"name": "r²SCAN without spin–orbit coupling or phonons, as the bare bands' conductivity masses, averaged over each edge's carriers at 300 K", "program": "The DFT code and BoltzTraP2 26.3.1", "known_error": "We have no test on magnets, whose masses depend strongly on the functional."}, "notes": ["The distance to the next band is the least at one k-point, among the states within 0.1 eV of the edge.", "Spin–orbit coupling on its heavy atoms can change the masses markedly.", "The moments are held in their order, which a real crystal may have lost at 300 K. Another order, even of nearly the same energy, can halve or double a heavy mass.", "The remaining notes are on the crystal's structure and ground state.", "In a wide-gap oxide of Ti, V, Nb, Ta, Mo or W, the gap in r²SCAN is typically 0 to 15% below the measured edge of absorption, by our tests.", "r²SCAN can choose the wrong magnetic order, or give one to a crystal that really has none."], "caution": "Some of these results are doubtful; see the notes after them.", "structure": {"origin_choice": 2, "cell": {"a": 10.178}, "sites": [["Gd", "16c", 0, 0, 0], ["Ti", "16d", 0.5, 0.5, 0.5], ["O", "8a", 0.125, 0.125, 0.125], ["O", "48f", 0.4225, 0.125, 0.125]], "relaxed_in": "r²SCAN", "starting_structure": "a calculated one from the Materials Project"}, "values": {"electron_mass_mₑ": 1.3, "electron_density_of_states_mass_mₑ": 1.8, "effective_density_of_conduction_states_at_300_K_per_cm3": 5.8e+19, "conduction_bottom_at": "Γ", "distance_to_the_next_conduction_band_of_its_spin_eV": 0.0, "hole_mass_mₑ": 1.4, "hole_density_of_states_mass_mₑ": 1.8, "effective_density_of_valence_states_at_300_K_per_cm3": 6.2e+19, "valence_top_at": "X", "distance_to_the_next_valence_band_of_its_spin_eV": 0.0}, "ground_state": {"method": "r²SCAN", "program": "dft", "energy_above_hull_meV_per_atom": 0, "magnetic_order": "antiferromagnetic"}, "notes_on_the_results": {"notes": ["Two bands of one spin meet at the conduction bottom.", "The remaining notes are on the crystal's structure and ground state.", "Learned potentials relaxed some other structures of this formula and put them higher, and DFT didn't calculate them, so one may still be lower."]}, "run_times": {"this_property": ["r²SCAN single point with band energies, 5 runs (22 atoms, 6×6×6 k-mesh, spin-polarised): from 35 s (bands at 46 k-points) to 2.4 min (bands at 274 k-points) on 16 vCPUs, summing to 7.7 min.", "BoltzTraP2, band interpolation and Boltzmann transport (22 atoms, 26 bands, 531 irreducible k-points): 9 s on 4 vCPUs (AMD EPYC).", "Together these used 2.1 vCPU-hours."]}}